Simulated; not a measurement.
{"formula": "CaAg5In", "space_group": "I-4m2", "property": "optical response and colour of a metal", "method": {"name": "r²SCAN", "program": "dft", "known_error": "In our tests on 21 metals, its reflectance near 633 nm missed the measured one by 4 percentage points in the median, but by 19 to 28 in copper, TiN and AuAl₂, and in an earlier test by 38 in VN."}, "notes": ["The spectrum is that of independent particles, without local fields or spin–orbit coupling. The free electrons' damping isn't calculated, but taken as 0.1 eV. The transitions between bands are smeared by 0.1 eV, and their lifetimes, which would smooth peaks and dips, are left out.", "A reflectance is a flat surface's at normal incidence, and the colour is that of its mirror reflection in daylight. They and ε are means over polarisations. The film is free-standing and has that mean ε, and the sunlight is AM1.5G. The sphere is far smaller than the wavelength, and a value for a range is a mean over photon energy.", "r²SCAN puts the filled d bands of Ag too high, so any transitions from them begin too low, in a true metal by some tenths of an eV.", "The lowest plasmon is taken as the first energy at which ε₁ rises through zero with an ε₂ under 2, or under 5 if that zero is sharp. The strongest peak of energy loss can lie far higher."], "structure": {"cell": {"a": 7.171, "c": 5.495}, "sites": [["Ca", "2a", 0, 0, 0], ["Ag", "2c", 0, 0.5, 0.25], ["Ag", "8g", 0.306, 0.306, 0], ["In", "2d", 0, 0.5, 0.75]], "relaxed_in": "r²SCAN", "starting_structure": "a calculated one, made by putting other elements into a structure from the Materials Project or the Crystallography Open Database and relaxing it with the learned potential PET-OMat"}, "values": {"unscreened_plasma_energy_of_free_electrons_eV": 5.25, "least_unscreened_plasma_energy_over_polarisations_eV": 5.06, "polarisation_of_plasmon_and_onset": "none, as they are those of the mean ε", "lowest_plasmon_eV": 7.85, "interband_onset_eV": null, "reflectance_percent": {"450 nm": 61, "550 nm": 74, "633 nm": 81, "650 nm": 82}, "permittivity_at_633_nm": {"ε1": -16, "ε2": 8.4}, "interband_ε2": {"0.5 eV": 104, "0.75 eV": 58, "1 eV": 40, "1.25 eV": 38, "1.5 eV": 19, "2 eV": 7.6, "3 eV": 5.4, "5 eV": 4.1}, "plasmonic_quality_−ε1/ε2_at_633_nm": 1.9, "colour_CIELAB": {"L*": 89, "a*": 0, "b*": 11, "C*": 11}, "sunlight_absorbed_by_an_opaque_piece_percent": 23, "daylight_through_a_10_nm_film_percent": 40, "width_of_hyperbolic_range_eV": 0.0, "absorption_of_a_small_sphere_in_water_um2_per_um3": {"400 to 700 nm": 28, "700 to 1350 nm": 2.5}, "mean_interband_ε2_from_800_to_2500_nm": 47}, "ground_state": {"method": "r²SCAN", "program": "dft", "energy_above_hull_meV_per_atom": 5, "magnetic_order": "none"}, "notes_on_the_results": {"notes": ["The free electrons' plasma energy is 5.25 eV (5.3 across c and 5.1 along c). With the transitions between bands, the lowest plasmon lies at 7.85 eV, where the mean ε₁ rises through zero and ε₂, with the free electrons' part, is 1.8. By axis, the lowest plasmons are: 7.77 eV across c and none under 8 eV along c.", "The mean ε₂ of the transitions between bands is already over 1 at 0.3 eV, the lowest energy that is looked at, so no onset is given. A clear window, in which it stays under 1 just above the plasmon, is looked for only where the plasmon lies under 5 eV.", "Between 0.5 and 5 eV, a small sphere of it in water absorbs with its most prominent peak at 3.52 eV, where its cross-section for each volume is 92 μm² per μm³ and ε is −2.7 + 3.6i for the polarisation that absorbs most. The sphere's plasmon needs ε₁ near −3.5 and a small ε₂.", "From 7.78 eV to 8 eV, the highest that is looked at, ε₁ is negative for one polarisation and positive for another. But to count as hyperbolic it has to be larger in size than ε₂ in both, and no such range is 0.05 eV wide. Within that stretch it comes nearest at 7.91 eV, where ε is 0.14 + 1.7i across c and −0.14 + 1.8i along c."]}, "run_times": {"this_property": ["r²SCAN single point with independent-particle optics (7 atoms, 8×8×8 k-mesh, 108 bands, k·p interpolation between the k-points): 87 s on 4 vCPUs (AMD EPYC)."]}}